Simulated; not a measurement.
{"formula": "Y5Ir3", "space_group": "P6_3/mcm", "property": "orbital make-up of the electronic states", "method": {"name": "r²SCAN, with Löwdin's projections of the states", "program": "our DFT code", "known_error": "In our tests on 61 crystals, our DFT code and VASP agreed within 0.05 eV on a centre and 1 point on a share nine times in ten, but another choice of orbitals often changes a share by 10 to 60% of itself, and typically moves a centre by 0.1 eV, or by 0.3 for an early metal's d and 0.7 for a metal's p."}, "notes": ["Our DFT code projects the states on free atoms' orbitals, made orthogonal by Löwdin's method, and our own script averages over energy, so counts and shares are approximate.", "A shell's centre is the mean energy of the middle 80% of its filled states, over all its element's atoms, and its marks are the means around their 10% and 90% points. Its count includes its share of the bonds, so a formally empty shell has one too.", "Energies are from the Fermi level, and states are counted down to −12 eV, or −17 for Y 4d. A shell may have gaps between its marks, so its centre is a mean and needn't be a level. Weight in a distant band can pull a mark far out, and the centre too.", "Densities of states are of both spins, and are converged to about 5%, except beside narrow peaks and in dips. Those at the Fermi level are averaged over about 0.1 eV, so beside a steep edge they take in its tail.", "The rest of the states lies in shells that aren't named, such as most elements' outer s, or in no orbital, as between the atoms. Most metals' empty p shells aren't projected on, so their neighbours' counts and shares take in part of that weight.", "The d shell of Y is wide enough to take in part of the neighbours' states, so its weight in the filled states and at the Fermi level can be too high.", "These states are calculated without spin–orbit coupling, which would split Ir 5d.", "The remaining notes are on the crystal's structure and ground state.", "A real form can lie above another if it is made at high pressure or temperature. DFT can also misrank two forms, as r²SCAN puts rutile above anatase, and hcp Co above bcc."], "structure": {"cell": {"a": 8.307, "c": 6.257}, "sites": [["Y", "4d", "1/3", "2/3", 0], ["Y", "6g", 0.2625, 0, 0.25], ["Ir", "6g", 0.6117, 0, 0.25]], "relaxed_in": "r²SCAN", "starting_structure": "a calculated one from the Materials Project"}, "values": {"filled_shells": {"Y 4d": {"electrons_per_atom": 2.0, "centre_eV": -2.44, "lower_mark_eV": -4.1, "upper_mark_eV": -0.4}, "Ir 5d": {"electrons_per_atom": 8.2, "centre_eV": -2.61, "lower_mark_eV": -3.4, "upper_mark_eV": -1.6}}, "states_at_the_fermi_level_per_eV_per_atom": 0.59, "mean_states_per_eV_per_atom_in_ranges_from_the_fermi_level": {"−1.5 to 0 eV": 0.5, "−0.3 to 0 eV": 0.57, "0 to 0.3 eV": 0.72, "0 to 1.5 eV": 0.95}, "shares_at_the_fermi_level_percent": {"Y 4d": 70, "Ir 5d": 13, "the rest": 18}, "states_at_the_fermi_level_per_eV_per_atom_of_its_element": {"Y 4d": 0.65, "Ir 5d": 0.2}}, "ground_state": {"method": "r²SCAN", "program": "our DFT code", "energy_above_hull_meV_per_atom": 49, "magnetic_order": "none"}, "notes_on_the_results": {"notes": ["Within 1.5 eV of the Fermi level the density of states, per eV and atom and averaged over about 0.1 eV, is highest (1.47) at +1.25 eV. Within 1.5 eV of the Fermi level it is lowest (0.27) at −1.45 eV.", "The remaining notes are on the crystal's structure and ground state.", "The crystal lies 49 meV per atom above another structure of this formula, one from the Materials Project in space group P4/ncc."]}, "run_times": {"this_property": ["Our DFT code, r²SCAN single point with density of states (16 atoms, 150 k-points, 891-point k-mesh for the density of states): 31 s on 16 vCPUs (AMD EPYC)."]}}